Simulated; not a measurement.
{"formula": "SrCa3Sn4O12", "space_group": "Pm", "property": "Seebeck coefficient against doping and temperature", "of": {"carriers": "holes"}, "method": {"name": "Boltzmann equation at a constant relaxation time, on r²SCAN's bands with spin–orbit coupling", "program": "The DFT code and BoltzTraP2 26.3.1", "known_error": "In our only tests with gaps over 1 eV in r²SCAN, on three oxides and TiCoSb, whose gaps reach 2.2 eV, it fell short of all 14 measured coefficients, typically by a third."}, "notes": ["BoltzTraP2 interpolated the bands from 196 k-points that symmetry leaves distinct, and misses further points near the edges by about 1 meV.", "Each mass is that of one parabolic band with as many holes and the same conductivity or Seebeck coefficient.", "The values without an axis are for grains of all orientations side by side. In so low a symmetry the axes are the conductivity's principal ones, which are found anew at each doping and temperature.", "While one sign of carrier conducts, the coefficient depends on how the relaxation time changes with energy, and not on its length. The second set of values has scattering in proportion to the density of states, which in doped crystals missed measurements by more, nearly always falling short, and sometimes had the wrong sign.", "Doping only moves the Fermi level in the static crystal's bands, which is crude at 10²¹ per cm³. Phonon drag and polarons are left out, and whether the crystal can be so doped or so heated isn't calculated.", "The remaining notes are on the crystal's structure and ground state.", "The gap in r²SCAN is typically 20 to 30% too narrow, by our tests."], "caution": "Some of these results are doubtful; see the notes after them.", "values": {"net_doping_per_cm3": [1e+18, 1e+19, 1e+20, 1e+21], "seebeck_coefficient_microvolt_per_K": {"300 K": [677, 479, 286, 122], "600 K": [777, 579, 381, 192], "900 K": [836, 638, 440, 246]}, "seebeck_coefficient_with_scattering_by_density_of_states_microvolt_per_K": {"300 K": [598, 401, 209, 52], "600 K": [700, 502, 305, 117], "900 K": [763, 565, 367, 172]}, "seebeck_coefficient_by_axis_microvolt_per_K": {"best conducting": {"300 K": [667, 469, 277, 121], "600 K": [771, 573, 376, 188], "900 K": [825, 626, 428, 233]}, "second": {"300 K": [675, 478, 285, 120], "600 K": [778, 580, 382, 194], "900 K": [845, 646, 449, 256]}, "third": {"300 K": [698, 500, 305, 126], "600 K": [785, 587, 389, 197], "900 K": [843, 645, 447, 253]}}, "conductivity_over_relaxation_time_1e18_per_ohm_m_s": {"300 K": [0.0079, 0.079, 0.78, 6.8], "600 K": [0.005, 0.05, 0.5, 4.4], "900 K": [0.0032, 0.032, 0.32, 2.9]}, "conductivity_over_relaxation_time_by_axis_1e18_per_ohm_m_s": {"best conducting": {"300 K": [0.011, 0.11, 1.0, 8.7], "600 K": [0.0064, 0.064, 0.63, 5.5], "900 K": [0.0039, 0.039, 0.39, 3.6]}, "second": {"300 K": [0.0076, 0.076, 0.74, 6.5], "600 K": [0.0048, 0.048, 0.47, 4.1], "900 K": [0.0031, 0.031, 0.31, 2.8]}, "third": {"300 K": [0.0054, 0.054, 0.55, 5.2], "600 K": [0.0039, 0.039, 0.38, 3.4], "900 K": [0.0026, 0.025, 0.25, 2.3]}}, "fermi_level_below_the_valence_band_top_eV": {"300 K": [-0.14, -0.08, -0.01, 0.07], "600 K": [-0.35, -0.23, -0.11, 0.02], "900 K": [-0.59, -0.42, -0.24, -0.05]}, "conductivity_mass_in_electron_masses": {"300 K": [3.6, 3.6, 3.6, 4.1], "600 K": [5.6, 5.6, 5.7, 6.5], "900 K": [8.8, 8.8, 8.9, 9.7]}, "seebeck_mass_in_electron_masses": {"300 K": [4.1, 4.2, 4.2, 4.6], "600 K": [4.5, 4.5, 4.5, 4.5], "900 K": [4.7, 4.7, 4.7, 4.7]}, "highest_power_factor_over_relaxation_time_1e10_W_per_m_K2_s": {"300 K": 10, "600 K": 16, "900 K": 18}, "doping_at_that_power_factor_per_cm3": {"300 K": 7e+20, "600 K": 1e+21, "900 K": 1e+21}, "seebeck_coefficient_at_that_power_factor_microvolt_per_K": {"300 K": 142, "600 K": 192, "900 K": 246}, "gap_of_these_bands_eV": 3.05}, "structure": {"cell": {"a": 5.567, "b": 7.949, "c": 5.7, "beta": 90.04}, "sites": [["Sr", "1a", -0.0007, 0, 0.0026], ["Ca", "1a", 0.474, 0, 0.4919], ["Ca", "1b", 0.5001, 0.5, 0.5897], ["Ca", "1b", 0.9777, 0.5, 0.0977], ["Sn", "2c", 0.4888, 0.2528, 0.0423], ["Sn", "2c", 0.9898, 0.252, 0.5448], ["O", "1a", 0.5668, 0, 0.0809], ["O", "1a", 0.8897, 0, 0.561], ["O", "1b", 0.0889, 0.5, 0.5109], ["O", "1b", 0.3877, 0.5, 1.0008], ["O", "2c", 0.1962, 0.2086, 0.2527], ["O", "2c", 0.2927, 0.1997, 0.7427], ["O", "2c", 0.6938, 0.305, 0.3367], ["O", "2c", 0.7903, 0.3024, 0.8414]], "relaxed_in": "r²SCAN", "starting_structure": "a calculated one from the Materials Project"}, "ground_state": {"method": "r²SCAN", "program": "dft", "energy_above_hull_meV_per_atom": 8, "magnetic_order": "none"}, "notes_on_the_results": {"notes": ["The bands have a gap of 3.05 eV, against a gap of 3.04 eV without spin–orbit coupling.", "Within 0.3 eV of their top, the valence bands have maxima at the zone-boundary point k = (0.5, 0, −0.5) (one valley), at the zone-boundary point k = (0.5, 0, −0.5) (one valley, 0.05 eV lower), at Γ (one valley, 0.13 eV lower), at a point near k = (0.21, 0, 0) (2 valleys, in one spin–orbit branch, 0.19 eV lower) and further off at other points. Here k is in the reciprocal axes of the conventional cell. Valleys with a barrier of under 15 meV between them count as one. Where the coupling parts the spins, a valley that is named for a point may lie beside it.", "The highest power factor is sought among the dopings of 10¹⁷ to 10²¹ per cm³ that give the coefficient the carriers' own sign, and leave the Fermi level within 0.5 eV of the gap. At 600 and 900 K it is still rising at one of those limits."]}, "run_times": {"this_property": ["r²SCAN+SOC single point with band energies, 3 runs (20 atoms, 36 k-points): from 72 s (bands at 46 k-points) to 4.5 min (bands at 138 k-points) on 16 vCPUs (Intel Xeon), summing to 6.9 min.", "BoltzTraP2, band interpolation and Boltzmann transport (20 atoms, 38 bands, 196 irreducible k-points): 13 s on 4 vCPUs (Intel Xeon).", "BoltzTraP2, band interpolation and search for valleys (20 atoms, 38 bands, 196 irreducible k-points): 3 s on 4 vCPUs (Intel Xeon).", "Together these used 1.9 vCPU-hours."]}}